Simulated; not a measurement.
{"formula": "Sc3Mo2Si3", "space_group": "P6_3/mcm", "property": "electric field gradients and quadrupole couplings", "method": {"name": "r²SCAN", "program": "dft", "known_error": "In our tests on 74 crystals, 83 quadrupole couplings of various elements lay typically 10% from the measured ones, and within 25% four times in five, though small ones can be far off."}, "notes": ["The gradients are for atoms at rest. Vzz is the tensor's principal value of largest size. A coupling is the size of eQVzz/h, for the isotope's tabulated quadrupole moment Q (Stone, IAEA, INDC(NDS)-0833, 2021)."], "caution": "Some of these results are doubtful; see the notes after them.", "values": {"sites": {"Sc": {"Vzz_1e21_V_per_m2": -1.73, "asymmetry": 0.33, "Vzz_axis": "at right angles to c (towards a neighbouring Si)", "isotope": "45Sc", "quadrupole_coupling_size_MHz": 9.22, "highest_NQR_line_MHz": 1.95}, "Mo": {"Vzz_1e21_V_per_m2": -7.47, "asymmetry": 0.0, "isotope": "95Mo", "quadrupole_coupling_size_MHz": 3.97, "highest_NQR_line_MHz": 1.19}, "Si": {"Vzz_1e21_V_per_m2": 3.37, "asymmetry": 0.03}}}, "structure": {"cell": {"a": 7.688, "c": 5.258}, "sites": [["Sc", "6g", 0.2495, 0, 0.25], ["Mo", "4d", "1/3", "2/3", 0], ["Si", "6g", 0.6008, 0, 0.25]], "relaxed_in": "r²SCAN", "starting_structure": "a calculated one from the Alexandria database"}, "ground_state": {"method": "r²SCAN", "program": "dft", "energy_above_hull_meV_per_atom": 21, "magnetic_order": "none"}, "notes_on_the_results": {"notes": ["At Mo and Si, a coarser mesh of k-points may change the gradient by up to a quarter, or by 0.04 × 10²¹ V/m² where it is small."]}, "run_times": {"this_property": ["r²SCAN single point with electric field gradients (16 atoms, 972 k-points): 10 s on 16 vCPUs (AMD EPYC).", "r²SCAN single point with electric field gradients (16 atoms, 490 k-points): 22 s on 4 vCPUs (AMD EPYC).", "Together these used 4.1 vCPU-minutes."]}}